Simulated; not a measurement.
{"formula": "Zn2GaO2N", "space_group": "Cmc2_1", "property": "Seebeck coefficient against doping and temperature", "of": {"carriers": "electrons"}, "method": {"name": "Boltzmann equation at a constant relaxation time, on r²SCAN's bands with spin–orbit coupling", "program": "The DFT code and BoltzTraP2 26.3.1"}, "notes": ["BoltzTraP2 interpolated the bands from 127 k-points that symmetry leaves distinct, and misses further points near the edges by about 1 meV.", "Each mass is that of one parabolic band with as many electrons and the same conductivity or Seebeck coefficient.", "The values without an axis are for grains of all orientations side by side.", "While one sign of carrier conducts, the coefficient depends on how the relaxation time changes with energy, and not on its length. The second set of values has scattering in proportion to the density of states, which in doped crystals missed measurements by more, nearly always falling short, and sometimes had the wrong sign.", "The highest power factor is sought among the dopings of 10¹⁷ to 10²¹ per cm³ that give the coefficient the carriers' own sign, and leave the Fermi level within 0.5 eV of the gap.", "Doping only moves the Fermi level in the static crystal's bands, which is crude at 10²¹ per cm³. Phonon drag and polarons are left out, and whether the crystal can be so doped or so heated isn't calculated.", "The remaining notes are on the crystal's structure and ground state.", "The gap of an oxide of Zn, Cd, In or tetravalent Sn in r²SCAN is often half the real one."], "caution": "Some of these results are doubtful; see the notes after them.", "structure": {"cell": {"a": 9.607, "b": 5.59, "c": 5.229}, "sites": [["Zn", "8b", 0.1613, 0.1707, 0], ["Ga", "4a", 0, 0.3443, 0.4941], ["O", "8b", 0.1602, 0.1729, 0.6118], ["N", "4a", 0, 0.3433, 0.1331]], "relaxed_in": "r²SCAN", "starting_structure": "a calculated one from the Alexandria database"}, "values": {"net_doping_per_cm3": [1e+18, 1e+19, 1e+20, 1e+21], "seebeck_coefficient_microvolt_per_K": {"300 K": [-281, -112, -30, null], "600 K": [-372, -186, -60, null], "900 K": [-428, -237, -88, null]}, "seebeck_coefficient_with_scattering_by_density_of_states_microvolt_per_K": {"300 K": [-231, -75, -12, null], "600 K": [-318, -137, -27, null], "900 K": [-370, -181, -44, null]}, "seebeck_coefficient_by_axis_microvolt_per_K": {"a": {"300 K": [-282, -113, -30, null], "600 K": [-373, -186, -60, null], "900 K": [-429, -238, -89, null]}, "b": {"300 K": [-281, -112, -30, null], "600 K": [-372, -186, -60, null], "900 K": [-428, -237, -88, null]}, "c": {"300 K": [-281, -112, -30, null], "600 K": [-372, -186, -60, null], "900 K": [-428, -236, -88, null]}}, "conductivity_over_relaxation_time_1e18_per_ohm_m_s": {"300 K": [0.14, 1.4, 11, null], "600 K": [0.13, 1.3, 11, null], "900 K": [0.13, 1.2, 10, null]}, "conductivity_over_relaxation_time_by_axis_1e18_per_ohm_m_s": {"a": {"300 K": [0.14, 1.3, 11, null], "600 K": [0.13, 1.3, 11, null], "900 K": [0.12, 1.2, 10, null]}, "b": {"300 K": [0.14, 1.4, 11, null], "600 K": [0.13, 1.3, 11, null], "900 K": [0.12, 1.2, 10, null]}, "c": {"300 K": [0.15, 1.4, 11, null], "600 K": [0.14, 1.3, 11, null], "900 K": [0.13, 1.3, 11, null]}}, "undoped_seebeck_coefficient_microvolt_per_K": {"900 K": -737}, "undoped_seebeck_coefficient_with_scattering_by_density_of_states_microvolt_per_K": {"900 K": -839}, "undoped_seebeck_coefficient_by_axis_microvolt_per_K": {"a": {"900 K": -731}, "b": {"900 K": -742}, "c": {"900 K": -738}}, "undoped_conductivity_over_relaxation_time_1e18_per_ohm_m_s": {"900 K": 0.00057}, "undoped_conductivity_over_relaxation_time_by_axis_1e18_per_ohm_m_s": {"a": {"900 K": 0.00056}, "b": {"900 K": 0.00057}, "c": {"900 K": 0.00058}}, "undoped_carriers_of_each_sign_per_cm3": {"900 K": 4200000000000000.0}, "fermi_level_above_the_conduction_band_bottom_eV": {"300 K": [-0.02, 0.08, 0.35, null], "600 K": [-0.09, 0.05, 0.34, null], "900 K": [-0.19, 0.01, 0.33, null]}, "conductivity_mass_in_electron_masses": {"300 K": [0.2, 0.21, 0.26, null], "600 K": [0.21, 0.22, 0.26, null], "900 K": [0.22, 0.23, 0.27, null]}, "seebeck_mass_in_electron_masses": {"300 K": [0.19, 0.19, 0.22, null], "600 K": [0.19, 0.2, 0.22, null], "900 K": [0.2, 0.2, 0.22, null]}, "highest_power_factor_over_relaxation_time_1e10_W_per_m_K2_s": {"300 K": 1.7, "600 K": 4.8, "900 K": 8.7}, "doping_at_that_power_factor_per_cm3": {"300 K": 7e+18, "600 K": 2e+19, "900 K": 4e+19}, "seebeck_coefficient_at_that_power_factor_microvolt_per_K": {"300 K": -136, "600 K": -136, "900 K": -135}, "gap_of_these_bands_eV": 1.57}, "ground_state": {"method": "r²SCAN", "program": "dft", "energy_above_hull_meV_per_atom": 18, "magnetic_order": "none"}, "notes_on_the_results": {"notes": ["The bands have a gap of 1.57 eV, against a gap of 1.57 eV without spin–orbit coupling.", "Within 0.3 eV of their bottom, the conduction bands have minima at Γ (one valley).", "The undoped values hang on the gap, and the coefficient above all on the assumption that electrons and holes have the same relaxation time. At 900 K they hold only for a perfect crystal, since a real one's defects can outnumber so few carriers. At 900 K the coefficient can be tens of μV/K off, since the sums count no state over 18 kT from the Fermi level. At 300 and 600 K the gap is too wide for the sums to give them.", "A null Seebeck coefficient at one doping is where the Fermi level would lie over 0.5 eV beyond the gap, which wasn't calculated."], "on_the_method": {"known_error": "In our only tests with gaps over 1 eV in r²SCAN, on three oxides and TiCoSb, whose gaps reach 2.2 eV, it fell short of all 14 measured coefficients, typically by a third."}}, "run_times": {"this_property": ["r²SCAN+SOC single point with band energies, 3 runs (12 atoms, 72 k-points): from 21 s (bands at 58 k-points) to 27 s (bands at 27 k-points) on 16 vCPUs, summing to 70 s.", "r²SCAN+SOC single point with band energies (12 atoms, 72 k-points, bands at 4 k-points): 26 s on 4 vCPUs (AMD EPYC).", "BoltzTraP2, band interpolation and Boltzmann transport (12 atoms, 12 bands, 127 irreducible k-points): 16 s on 4 vCPUs (AMD EPYC).", "BoltzTraP2, band interpolation and search for valleys (12 atoms, 12 bands, 127 irreducible k-points): 17 s on 4 vCPUs (AMD EPYC).", "Together these used 23 vCPU-minutes."]}}